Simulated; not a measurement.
{"formula": "Dy3CuGeSe7", "space_group": "P6_3", "property": "point defect", "of": {"defect": "Dy vacancy"}, "method": {"name": "HSE06 supercell at one k-point, with the atoms held where r²SCAN left them after a search in PBEsol, and corrected for its size", "program": "VASP 6.6.1, with our DFT code for the band gap and the permittivities, and pydefect 0.10.1 for the correction", "known_error": "This sort of defect wasn't checked systematically, but donors' levels deeper than 0.1 eV were 0.3 eV from measured ones on average, and anion vacancies' 0.5 eV; it binds localised holes less deeply than our study in r²SCAN, by up to 2 eV in the widest gaps."}, "notes": ["Charges from +3 to −3 were calculated, in a supercell of 48 atoms whose images lie 10.2 Å apart. There, at one mean-value k-point, away from Γ, VASP relaxed 49 defect structures with PBEsol, and then, with r²SCAN, the best at each charge that the defect held. A relaxation stops, often at its first step in the second functional, once it is predicted to gain under 4 meV more in the first or 8 meV in the second, and that gain is counted. One that runs out of steps may have up to 50 meV left. The size correction (after Kumagai and Oba) uses a static permittivity of 16.3 to 16.6 by axis.", "At a charge of −1 or above, the vacancy's holes can bond the anions around it in many ways. So further starting structures brought those anions together, or moved one towards the empty site. The most promising new structures, if any, were also relaxed in r²SCAN, and count where it finds them clearly lower. A still lower one isn't ruled out.", "Only the nearest neighbours are listed, so longer bonds may be left out.", "The remaining notes are on the crystal's structure and ground state.", "Dy is calculated as trivalent, with its 4f electrons held in the core, so their moment and levels are left out. Its PAW file is pslibrary's, regenerated with an added f projector that was set by agreement with VASP.", "r²SCAN puts Cu's and Ag's filled d levels too high, so such a compound's gap is typically 0.6 to 1.1 eV too narrow, and can close."], "caution": "Some of these results are doubtful; see the notes after them.", "structure": {"cell": {"a": 10.234, "c": 6.168}, "sites": [["Dy", "6c", 0.1411, 0.3574, 0], ["Cu", "2a", 0, 0, 0.4271], ["Ge", "2b", "1/3", "2/3", 0.5832], ["Se", "2b", "1/3", "2/3", 0.2031], ["Se", "6c", 0.0931, 0.5719, 0.746], ["Se", "6c", 0.107, 0.262, 0.4485]], "relaxed_in": "r²SCAN", "starting_structure": "a measured one from the Crystallography Open Database"}, "values": {"host_band_gap_eV": 2.04, "stable_charges": null, "transition_levels": [{"charges": "+1/-2", "above_valence_band_eV": null, "below_conduction_band_eV": null}, {"charges": "-2/-3", "above_valence_band_eV": 0.86, "below_conduction_band_eV": 1.18}]}, "ground_state": {"method": "r²SCAN", "program": "our DFT code", "energy_above_hull_meV_per_atom": 7, "magnetic_order_without_4f_moments": "none"}, "notes_on_the_results": {"notes": ["VASP then ran HSE06 on seven of the defect's structures and on the perfect cell, with the atoms held. Those are the states that were stable in r²SCAN or might become so, and the hybrid hasn't tested any other charge. The valence-band top is the perfect cell's highest level, moved by r²SCAN's step from its k-point to the true top, and the gap of 2.0 eV is HSE06's by our DFT code. The 4f electrons of Dy are held in the core, so any band edge, level or trapping that they would bring is left out.", "As the Fermi level rises through the gap, the defect's charge seems to go from +1 to −2, then −3. (+1/−2) isn't settled: at a charge of 0, its hole might trap itself in so polar a crystal, and no distortion that would trap it was calculated. The charge of +1 may not be stable at all, since the state at a charge of 0 may lie lower. (−2/−3) lies 0.86 eV above the valence-band top and 1.18 eV below the conduction-band bottom.", "Counting from the valence-band top, the study from r²SCAN's energies, in the same gap, has (+1/−2) unsettled at 0.41 eV; (−2/−3) at 1.03 eV. That study's energy at a charge of −2 isn't plain r²SCAN's, whose self-interaction tends to spread a carrier. The trapped hole's energy is taken from its orbital, as calculated in the same structure without that carrier.", "At a charge of −3, its 7 nearest Se (at first 2.84 to 3.21 Å away) move about 0.1 Å outwards, and its nearest Cu (at first 3.22 Å away) moves by under 0.05 Å on average. At a charge of −2, with one unpaired electron and 71% of the atoms' spin on one Cu and two Se, its 7 nearest Se (at first 2.84 to 3.21 Å away) move about 0.05 Å outwards, and its nearest Cu (at first 3.22 Å away) moves by under 0.05 Å on average. At a charge of +1, one Se atom nearby moves 2.3 Å towards the site, and then has 1 Cu at 2.29 Å and 2 Se at 2.44 to 2.56 Å.", "With self-interaction taken out, the study in r²SCAN traps a hole 1.03 eV from the valence-band top, at a charge of −2. Methods can differ by half an eV or more on such a carrier, even on one structure.", "These further numbers aren't settled. By HSE06's own states, at +3, +1, 0, −1, −2 and −3, (0/−1) lies 0.57 eV inside the valence band, and (+1/−2) lies 0.51 eV above the valence-band top."]}, "run_times": {"this_property": ["Our DFT code, r²SCAN single point (24 atoms, 36 k-points): 47 s on 4 vCPUs (AMD EPYC).", "Our DFT code, HSE06 single point with band energies (24 atoms, 45 k-points, bands at 2 k-points): 5.0 min on 32 vCPUs (AMD EPYC).", "Our DFT code, r²SCAN single point with band energies (24 atoms, 45 k-points, bands at 4 k-points): 56 s on 4 vCPUs (AMD EPYC).", "Our DFT code, r²SCAN DFPT Γ-point phonons, permittivity and Born charges with their ground state (24 atoms, 45 k-points, 288-point k-mesh for the field's response in a reduced basis): 59 min on 16 vCPUs (AMD EPYC).", "pydefect, finite-size charge corrections, 70 runs: 2 to 5 s each on 4 vCPUs, summing to 3.3 min.", "Its runs, timed or not, include those on the perfect crystal, and the semilocal search for the defect's structures."]}}